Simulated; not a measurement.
{"material": "amorphous Ge₂₇Sb₇Se₅₆Te₁₀", "family": "infrared chalcogenide glasses", "design": {"base": "Se", "second": "Ge", "second_percent": 27, "third": "Te", "third_percent": 10, "fourth": "Sb", "fourth_percent": 7}, "nominal_atomic_percent": {"Ge": 27.0, "Sb": 7.0, "Se": 56.0, "Te": 10.0}, "method": "One cell of this glass, which learned potentials quenched from the melt and DFT then relaxed. One cell's values scatter about the glass's. The melts were cooled under a load, which was chosen to bring six trial glasses near their measured densities. So fast a quench leaves more disorder than a real glass has, and the composition may really crystallise or unmix. VASP then calculated the cells in r²SCAN+rVV10 at one k-point, without spin. A cell counts as relaxed if no force is over 0.15 eV/Å. A learned potential proposes how the ions follow a strain or a field, and directions in which it slides are pinned. That can leave one cell's modulus a fifth too high. The moduli are Voigt's averages, an upper bound. Neighbours are counted within 0.4 Å of the sum of their covalent radii but not across four-membered rings, and their means are over the atoms. The mean bond length averages each kind of bond's median. The formation energy is from the elements' crystals and molecules, whose runs had their own cutoff and k-meshes, with no correction. The electrons' responses are plain r²SCAN's. The spectrum is of independent electrons on a finer mesh, with the empty bands raised by HSE06's shift. Tauc's line is fitted where α is 100,000 to 400,000 per cm. The index is at 1550 nm, from that spectrum alone. The index leaves out the defects' absorption, below the Tauc gap or under 0.25 eV in r²SCAN. A nearly gapless cell's index can be a fifth from the others'.", "check_against_measurements": {"summary": "Against measurements on chalcogenide films and glasses, this method's mean error, and its root-mean-square error in a change, were: density 3% low and 4% (32 cases, and 1 with no value); Young's modulus 14% low and 20% (32 cases); index 7% high and 11% (18 cases); dielectric constant κ 4% high and 24% (8 cases, and 2 with no value); Tauc gap 22% low and 29% (27 cases). Over amorphous materials of all sorts, they were 1% high and 2% for 50 bond lengths, and 1% high and 13% for 53 coordination numbers. Between like materials the Tauc gap did no better than predicting no change. There were too few cases to judge dielectric constant κ. No formation energy or thermal conductivity was compared.", "properties": {"density": {"bar": "met", "least_change_taken_as_resolved": "10%"}, "Young's modulus": {"bar": "missed, with an error in a change of 20%, against a bar of 13% and 44% for predicting no change", "least_change_taken_as_resolved": "22%"}, "refractive index": {"bar": "missed, with an error in a change of 11%, against a bar of 3.5% and 22% for predicting no change", "least_change_taken_as_resolved": "13%"}, "mean bond length": {"bar": "missed, with an error in a change of 2.7% among films, against a bar of 2% and 22% for predicting no change", "least_change_taken_as_resolved": "4%"}, "mean coordination number": {"bar": "missed, with an error in a change of 13% (15% among films), against a bar of 10% and 69% for predicting no change", "least_change_taken_as_resolved": "17%"}}, "failed": {"Tauc gap, between like materials": "an error in a change of 29%, against a bar of 9% and 24% for predicting no change"}}, "atoms_in_the_cell": {"Ge": 27, "Sb": 6, "Se": 55, "Te": 10}, "density_g_per_cm3": 4.659, "youngs_modulus_gpa": 19.441, "mean_coordination": 2.633, "mean_bond_length_angstrom": 2.464, "formation_energy_ev_per_atom": -0.159, "static_dielectric_constant": 14.012, "refractive_index": 2.875, "tauc_gap_ev": 1.298, "bulk_modulus_gpa": 14.471, "shear_modulus_gpa": 7.617, "electronic_dielectric_constant": 7.873, "hse06_gap_between_levels_at_gamma_ev": 1.299, "failures": [], "structure_from_the_learned_potential": {"cubic_cell_side_angstrom": 14.316, "positions_angstrom": {"Ge": [[0.008, 0.959, 8.059], [8.142, 12.541, 8.612], [4.483, 8.729, 4.74], [10.049, 7.941, 3.992], [3.759, 6.839, 7.082], [2.14, 12.62, 7.562], [12.547, 8.161, 10.914], [0.631, 0.186, 5.103], [10.482, 10.616, 10.856], [12.218, 9.555, 7.293], [2.765, 14.264, 14.015], [11.328, 5.423, 13.939], [3.834, 11.467, 14.105], [0.424, 5.454, 0.889], [9.231, 13.224, 1.359], [2.697, 4.458, 9.862], [12.229, 7.01, 7.042], [5.033, 11.413, 7.232], [3.098, 6.272, 2.351], [8.172, 3.614, 9.357], [9.195, 11.678, 4.712], [11.772, 3.501, 8.194], [12.557, 10.391, 3.513], [5.45, 8.446, 12.913], [8.627, 4.781, 2.598], [0.889, 7.05, 8.852], [7.726, 6.249, 12.486]], "Sb": [[9.117, 13.498, 11.911], [9.238, 2.201, 0.293], [6.17, 4.251, 6.586], [13.002, 13.621, 1.676], [0.081, 2.271, 12.936], [4.599, 2.25, 11.612]], "Se": [[11.848, 1.666, 12.72], [3.296, 4.508, 7.446], [10.003, 2.135, 8.984], [3.533, 13.037, 1.562], [3.054, 10.586, 8.287], [7.909, 11.755, 2.69], [3.236, 2.25, 13.971], [2.484, 2.072, 10.119], [3.681, 12.993, 12.247], [0.536, 13.3, 9.211], [13.637, 9.182, 5.167], [11.456, 12.386, 4.294], [14.258, 11.379, 2.147], [7.605, 14.211, 14.115], [13.218, 6.862, 14.045], [6.927, 10.504, 8.39], [7.088, 13.885, 10.291], [4.569, 4.804, 11.228], [2.379, 7.986, 5.56], [11.117, 9.036, 2.201], [14.139, 9.145, 9.067], [10.336, 8.598, 9.721], [6.904, 7.985, 11.062], [9.868, 0.925, 2.499], [11.68, 3.915, 12.059], [9.81, 7.126, 13.301], [5.885, 7.549, 6.307], [8.079, 7.051, 2.941], [11.014, 12.298, 0.176], [8.546, 10.997, 12.16], [7.252, 3.796, 0.941], [3.247, 7.539, 9.239], [11.069, 6.064, 5.099], [11.342, 5.681, 8.917], [9.24, 9.461, 5.682], [10.882, 4.317, 1.774], [7.912, 3.951, 11.766], [5.067, 10.997, 4.85], [13.683, 2.726, 9.423], [2.652, 5.718, 0.073], [0.127, 5.935, 6.891], [13.935, 3.229, 0.968], [6.068, 6.518, 14.197], [1.022, 12.238, 5.493], [4.431, 8.28, 2.412], [0.664, 1.011, 3.017], [10.444, 12.424, 9.231], [7.943, 5.55, 8.052], [12.625, 0.538, 6.308], [4.824, 5.045, 3.448], [0.728, 5.578, 10.71], [3.248, 8.755, 12.06], [5.957, 10.424, 14.187], [1.715, 1.681, 6.588], [0.333, 14.002, 13.691]], "Te": [[4.133, 2.657, 4.11], [8.233, 13.619, 6.236], [4.356, 13.918, 7.184], [12.718, 10.664, 12.048], [12.269, 3.014, 5.63], [8.365, 3.156, 4.796], [1.952, 9.691, 14.043], [6.546, 1.432, 3.631], [6.307, 2.099, 8.382], [0.717, 6.257, 3.316]]}}, "structure_relaxed_by_dft": {"cubic_cell_side_angstrom": 14.362, "positions_angstrom": {"Ge": [[14.322, 0.68, 8.255], [8.312, 12.729, 8.567], [4.504, 8.807, 4.803], [10.299, 7.96, 4.043], [3.694, 6.894, 7.139], [2.228, 12.553, 7.616], [12.456, 8.106, 10.88], [0.26, 14.218, 5.344], [10.393, 10.611, 10.783], [12.042, 9.337, 7.134], [2.966, 0.048, 14.035], [11.349, 5.46, 14.022], [4.027, 11.612, 14.221], [0.456, 5.507, 0.931], [9.145, 13.333, 1.258], [2.674, 4.448, 9.831], [12.273, 6.742, 7.014], [5.213, 11.588, 7.199], [3.116, 6.307, 2.404], [8.241, 3.621, 9.359], [9.183, 11.899, 4.638], [11.828, 3.329, 8.316], [12.443, 10.425, 3.281], [5.507, 8.556, 12.99], [8.588, 4.907, 2.556], [0.821, 7.047, 8.913], [7.735, 6.31, 12.481]], "Sb": [[9.232, 13.567, 11.964], [9.268, 2.308, 0.233], [6.293, 4.398, 6.538], [12.897, 13.66, 1.68], [0.165, 2.298, 13.07], [4.724, 2.333, 11.57]], "Se": [[11.944, 1.704, 13.017], [3.258, 4.539, 7.395], [10.074, 2.099, 9.358], [3.704, 13.22, 1.601], [3.358, 10.63, 8.352], [7.784, 12.023, 2.697], [3.424, 2.35, 13.956], [2.555, 2.075, 10.145], [3.961, 13.092, 12.327], [0.875, 13.228, 9.462], [13.397, 9.105, 4.954], [11.501, 12.536, 4.083], [14.234, 11.449, 2.074], [7.596, 14.337, 14.009], [13.229, 6.9, 14.195], [7.069, 10.703, 8.415], [7.277, 14.131, 10.213], [4.574, 4.883, 11.135], [2.364, 8.131, 5.617], [10.877, 9.243, 2.026], [14.019, 9.097, 9.0], [10.246, 8.558, 9.687], [6.949, 8.109, 11.11], [9.894, 0.963, 2.402], [11.585, 3.881, 12.211], [9.876, 7.14, 13.22], [5.847, 7.657, 6.453], [8.12, 7.116, 2.987], [10.833, 12.285, 0.072], [8.416, 11.101, 11.981], [7.248, 3.883, 0.89], [3.166, 7.509, 9.328], [11.391, 5.487, 5.153], [11.486, 5.554, 8.998], [9.242, 9.751, 5.57], [10.847, 4.284, 1.748], [7.846, 4.004, 11.749], [5.148, 11.057, 4.823], [13.664, 2.445, 9.618], [2.674, 5.83, 0.104], [0.205, 5.893, 6.945], [14.152, 3.249, 1.084], [6.117, 6.591, 14.218], [1.056, 12.013, 5.613], [4.479, 8.289, 2.485], [0.133, 0.859, 3.291], [10.598, 12.419, 9.187], [8.132, 5.564, 8.033], [12.633, 14.326, 6.755], [4.807, 5.07, 3.541], [0.673, 5.498, 10.717], [3.328, 9.004, 12.107], [6.076, 10.441, 0.022], [1.553, 1.436, 6.63], [0.542, 14.149, 13.774]], "Te": [[4.219, 2.668, 4.321], [8.285, 13.846, 6.212], [4.282, 14.045, 7.036], [12.561, 10.55, 12.118], [12.21, 3.025, 5.779], [8.4, 3.193, 4.702], [2.056, 9.932, 14.099], [6.552, 1.487, 3.506], [6.362, 2.175, 8.293], [0.733, 6.34, 3.353]]}}, "run_times": ["melt and quench on a learned NEP in LAMMPS, and an anneal on PET-MAD-S 1.6, 6 runs (98 to 102 atoms): 1,030 to 1,077 s each on 4 vCPUs (AMD EPYC).", "r²SCAN+rVV10 relaxation in VASP, 6 runs (98 to 102 atoms): 949 to 1,748 s each on 16 vCPUs (AMD EPYC, Intel Xeon).", "r²SCAN response to a field in VASP, 4 runs (98 to 102 atoms): 1,381 to 2,532 s each on 16 vCPUs (AMD EPYC, Intel Xeon).", "r²SCAN+rVV10 force constants in VASP, 4 runs (98 to 102 atoms): 379 to 595 s each on 16 vCPUs (AMD EPYC, Intel Xeon).", "r²SCAN+rVV10 elastic constants in VASP, 6 runs (98 to 102 atoms): 771 to 1,339 s each on 16 vCPUs (AMD EPYC).", "HSE06 levels in VASP, 4 runs (98 to 102 atoms): 203 to 320 s each on 16 vCPUs (AMD EPYC, Intel Xeon).", "r²SCAN optical spectrum in VASP, 4 runs (98 to 102 atoms): 357 to 1,023 s each on 16 vCPUs (AMD EPYC, Intel Xeon)."]}